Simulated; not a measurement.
{"formula": "U2O(PO4)2", "space_group": "Cmce", "property": "relaxed structure and formation energy", "method": {"name": "r²SCAN+U (U = 1 eV on uranium)", "program": "dft", "known_error": "On oxides and halides of Ce and uranium in our tests, it missed measured formation enthalpies by 0.04 eV per atom on average."}, "notes": ["A learned potential took the relaxation's first steps, and DFT finished it. No distortion of lower symmetry was looked for, except any that an order of spins or orbitals brings, so the crystal may be unstable against one.", "The values with spin–orbit coupling rest on a further run, with no atom moved and the spins started along c. All the others leave it out.", "The hull is built from a list of measured and predicted phases of these elements, in the same method. Most of those were relaxed by a learned potential and then loosely by DFT, which in a few left the potential's cell as it was.", "The energies of the metals with a U, and of O₂, F₂ and Cl₂, each have a shift that is fitted to measured formation enthalpies.", "A label such as O1 counts that element's sites, in the structure's order.", "Our list of phases has no other structure of this formula, so none was compared.", "The moments on uranium are the spins alone, without the orbital moment, which opposes the spin and is usually as large or larger. The real moments on uranium, and their order, may be quite different, or they may vanish.", "Uranium has no stable isotope, so this crystal is radioactive.", "The formation energy isn't corrected for spin–orbit coupling.", "In our tests on UO₂, CeO₂ and CeF₃, the gap in r²SCAN+U was about 1 to 3 eV too narrow (against the measured gaps in Chen and Kaltsoyannis, J. Phys. Chem. C 126, 11426, 2022; Lukens et al., Chemical Science, 2023; and Itoh et al., Journal of Luminescence, 2009).", "With spin–orbit coupling a gap in r²SCAN+U is usually too narrow, so it needn't be nearer the real one than the gap without.", "r²SCAN+U can choose the wrong magnetic order, or give one to a crystal that really has none."], "caution": "Some of these results are doubtful; see the notes after them.", "values": {"formation_energy_eV_per_atom": -3.119, "energy_above_hull_meV_per_atom": 0, "band_gap_eV": 2.08, "gap_is_direct": false, "least_direct_gap_eV": 2.11, "density_g_per_cm3": 5.51, "volume_Å3_per_atom": 15.8, "magnetic_order": "antiferromagnetic", "kind_of_order_is_decided_in_this_method": true, "net_moment_μB_per_formula_unit": 0.0, "band_gap_with_spin_orbit_eV": 1.74, "dimensions_of_bonding": 3, "is_polar": false, "nearest_neighbours_Å": {"P–O": 1.51, "U–O": 2.08}, "neighbours": {"U": "7 O at 2.08 to 2.52 Å [distorted UO₇ pentagonal bipyramid]", "P": "4 O (1 at 1.51, 1 at 1.53 and 2 at 1.56 Å)", "O1": "2 U at 2.08 Å (180° apart)", "O2": "1 P at 1.53 Å and 1 U at 2.23 Å", "O3": "1 P at 1.51 Å and 1 U at 2.27 Å", "O4": "1 P at 1.56 Å and 2 U at 2.38 and 2.52 Å"}, "lowest_mixture_of_other_formulas": [{"formula": "UP2O7", "space_group": "Pna2_1", "share_of_atoms": 0.769, "formation_energy_eV_per_atom": -2.893, "structure_is_from": "the Materials Project"}, {"formula": "UO2", "space_group": "Cmce", "share_of_atoms": 0.231, "formation_energy_eV_per_atom": -3.696, "structure_is_from": "our own calculations"}], "energy_above_that_mixture_meV_per_atom": -40}, "structure": {"cell": {"a": 7.117, "b": 9.054, "c": 12.75}, "sites": [["U", "8f", 0, 0.2082, 0.0698], ["P", "8f", 0, 0.1092, 0.3575], ["O", "4a", 0, 0, 0], ["O", "8f", 0, 0.0576, 0.6231], ["O", "8f", 0, 0.1407, 0.2412], ["O", "16g", 0.1689, 0.1827, 0.4147]], "relaxed_in": "r²SCAN+U (U = 1 eV on uranium)", "before_relaxation": {"source": "a calculated one from the Materials Project", "space_group": "Cmce", "cell": {"a": 7.082, "b": 9.022, "c": 12.726}, "sites": [["U", "8f", 0, 0.2085, 0.0697], ["P", "8f", 0, 0.1093, 0.3568], ["O", "4a", 0, 0, 0], ["O", "8f", 0, 0.0577, 0.623], ["O", "8f", 0, 0.1396, 0.2404], ["O", "16g", 0.1694, 0.1832, 0.4136]]}}, "notes_on_the_results": {"notes": ["Through its 7 O, U shares edges with 2 U and 1 P, and corners with 1 U and 4 P. Through its 4 O, P shares an edge with 1 U, and corners with 4 U.", "The formation energy is relative to uranium's fitted energy, black P (measured enthalpies usually start from red P or else from white P, which lies higher) and O₂'s fitted energy.", "The relaxed crystal is itself among the listed phases, one from the Materials Project, and the Materials Project or the COD lists a sample in its space group.", "Occupations of the f shells' natural orbitals, out of 1 for each spin, with U = 1 eV on uranium: U, majority 1.00, 0.99, 0.16, 0.08 × 2, 0.05, 0.03 and minority 0.11, 0.07 × 2, 0.05, 0.03, 0.02, 0.01. These 5f orbitals are found without spin–orbit coupling, which would mix them, so the real states are combinations of them.", "The electrons with a U may settle in several states, and this is the lowest that a search found in this cell.", "The band gap is indirect, from the zone-boundary point k = (0.5, 0.5, 0.5) to the zone-boundary point k = (0, 1, 0). The least direct gap lies at a point near k = (0.5, 0.25, 0). Here k is in the reciprocal axes of the conventional cell."]}, "run_times": {"relaxation_and_ground_state": ["The learned potential PET-OMat, first guess at the structure, which DFT may not use (26 atoms): 12 s on 4 vCPUs (AMD EPYC).", "r²SCAN+U single point, 11 runs (26 atoms): from 16 s (16 k-points, light settings) to 1.8 min (32 k-points, spin-polarised) on 4 vCPUs (AMD EPYC), summing to 11 min.", "r²SCAN+U single point, 9 runs (spin-polarised): from 41 s (52 atoms, 8 k-points, light settings) to 2.7 min (26 atoms, 96 k-points) on 16 vCPUs (AMD EPYC), summing to 12 min.", "r²SCAN+U search for the lowest filling of the orbitals, 2 runs (26 atoms, 8 k-points, spin-polarised, light settings): 53 s to 2.4 min each on 4 vCPUs (AMD EPYC).", "r²SCAN+U relaxation (26 atoms, 32 k-points, spin-polarised, 8 steps): 3.2 min on 16 vCPUs (AMD EPYC).", "r²SCAN+U single point with band energies, 3 runs (26 atoms, spin-polarised): from 47 s (16 k-points, bands at 11 k-points) to 2.1 min (96 k-points, bands at 55 k-points) on 16 vCPUs (AMD EPYC), summing to 4.2 min.", "r²SCAN+U+SOC single point with band energies, 2 runs (26 atoms, 16 k-points): 4.5 min (bands at 11 k-points) and 20 min (with a search for the band edges over many further k-points) on 16 vCPUs (AMD EPYC).", "Together these used 13 vCPU-hours."]}}